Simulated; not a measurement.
{"subject": "A step of wet etching: the Si–Ge bond of Si(OH)–Ge at a corner of a ten-atom cage cut from silicon and capped with H, as on a (111) face, with Si elsewhere, attacked in water by HF, with 3 further water molecules", "context": "The cluster is a free molecule that stands for one site of SiGe, with no lattice to hold it. The etchant is met in dilute HF. Clusters and etchants are crossed systematically, so this needn't be a workable etch, and one step's rate isn't a film's etch rate.", "cluster_smiles": "O[Si:1]12[SiH2][SiH]3[SiH2][SiH]([SiH2][SiH]([SiH2]3)[GeH2:2]1)[SiH2]2", "etchant_smiles": "[FH:3]", "numbered_atoms": "1 is the centre, 2 leaves it, and 3 or an atom like it attacks. Protons on N, O, S and halogens are free to move, so the names are of the starting forms.", "total_charge": 0, "method": {"search": "A learned potential (OrbMol-v2), with a correction for the solvent that we fitted to DFT, searched at random for the complexes, intermediates and saddles, with protons passing directly or by way of the other molecules. It kept only paths on which the named etchant breaks the named bond, though a water may bind the centre too, and which leave the cluster's other bonds whole. So an attack by another of the molecules, on another bond or on a capping group may be faster. Most of that search ran on a quicker network that we taught to copy the potential, which then refined the lowest. All structures are closed shells, so no path by way of radicals, or of the solid's own electrons and holes, was searched.", "structures_and_vibrations": "B3LYP-D4 in PySCF, in a C-PCM continuum of water with SMD's radii (but at least 2 Å for metals), then converged the lowest candidates, followed each saddle downhill to both its ends by relaxations in short steps, and gave the vibrations, by differences of its forces. Its basis is def2-SVP on H to F, and def2-TZVP on heavier atoms without the main groups' f functions, with diffuse functions on N, chalcogens and halogens. Every structure, vibration and energy here is from DFT or beyond. ", "energies": "Final energies are single points by PySCF, in the def2-TZVPD basis with density fitting, in SMD's continuum of water at 25 °C, with SMD18's radii for Br and I and at least 2 Å for each metal. Elements past Kr have def2's scalar-relativistic core potentials, and there is no other relativity, no spin–orbit coupling and no counterpoise correction. The second continuum is C-PCM, with 1.2 times the van der Waals radii (1.32 Å for H, and at least 2.4 Å for metals) and no surface tensions. The values in a vacuum are on the same structures. There most ions with two or more negative charges don't bind their last electrons, which only the basis holds in.", "charges_and_bond_orders": "Charges, Wiberg's bond orders (both in intrinsic atomic orbitals) and frontier levels are ωB97M-V's in SMD. Atoms are numbered by their lines in that point's own structure, and angles are in degrees.", "free_energies": "A free energy adds to each method's energy the zero-point and thermal terms of a rigid rotor and harmonic oscillator, with Grimme's free-rotor entropy for soft modes, at 1 mol/L. Each state is the lowest arrangement that was found for it, with no symmetry number or entropy of conformers, so values are for one bond. Changes of conformer and of hydrogen bonds, the moves of protons away from an intermediate's centre or within the reactants' and products' complexes, and a metal's uptake of water are all taken to be fast.", "barriers_and_rates": "The barrier is the largest rise in free energy along the path, from the separate reactants, their complex, or any intermediate that is reached before that rise's top. B3LYP-D4, with estimated thermal terms, judges which minima off the path are so reached. But where such a minimum seemed deep enough to raise the barrier, and its way in lay within about 30 kJ/mol of that top, ωB97M-V at 25 °C settles it for all methods. Every method's barrier is along the path that is lowest by ωB97M-V, which needn't be its own lowest. Rates are Eyring's, with no tunnelling or recrossing. The continuum is that of pure water at 25 °C at every temperature, which is a rough stand-in for a hot or concentrated bath, and its own entropy is counted in the energy. Bringing molecules together costs a gas's entropy here, so a barrier from the separate reactants probably grows too fast with temperature, by roughly 15 kJ/mol in 100 K, and these rates give no reliable activation energy."}, "known_errors": "These calculations missed their check against measurements, in every method. On 31 measured rates of molecules in water, ωB97M-V's barriers are 13 kJ/mol (17%) off on average, which is over a hundredfold in rate. It orders 49 of 53 clearly different pairs of molecules' rates rightly, but its differences are about as far off as the measured ones are large. Against 19 etch rates of Si, Ge and their compounds, each taken as one site's barrier, it's 27 kJ/mol (30%) off, and orders only 16 of 21 clear pairs rightly, so it doesn't predict selectivities. Its 22 activation energies are 30 kJ/mol (51%) too low on average. No molecule tested an oxidation, fluoride's attack on Si, or any bond of Si or Ge but Si–O, and nothing tested HfO₂, ZrO₂, a low-k film or any III–V compound but AlN. For bonds of Ge, ωB97M-V rightly makes SiGe slower than Si in TMAH, but with a barrier 40 kJ/mol (46%) too high. That of Ge in H₂O₂ is 57 (83%) too high, which wrongly makes it slower than Si there, though it really etches far faster. In our own tests, three new searches in place of the one, with an earlier and less thorough way of following them up, moved 102 barriers by 4 kJ/mol (6%) on average, 13 of them by over 10, and by at most 26. Converging and vibrating the structures again in a triple-zeta basis on every atom moved 21 smaller cases' barriers by 1.2 kJ/mol (1.4%) on average, and by at most 4. The forces leave out the grid's response. Adding it, on a finer grid, moved 34 structures' free energies by 0.3 kJ/mol on average (0.4% of a typical barrier), and by at most 3.", "separate_reactants": {"about": "The zero of every level is the cluster alone at 1 mol/L, and the etchant together with its waters at 1 mol/L, each in the continuum.", "cluster": {"centre": "Si2", "centre's_charge": 0.59, "centre's_neighbours": [{"atoms": "Si2–Ge10", "group": "GeH₂(Si), which leaves", "length_ang": 2.394, "bond_order": 0.96, "charge": 0.07}, {"atoms": "Si2–O1", "group": "OH", "length_ang": 1.681, "bond_order": 0.74, "charge": -0.89, "hydrogen_bonds_accepted": 0, "angle_from_the_leaving_atom": 107}, {"atoms": "Si2–Si3", "group": "SiH₂(Si)", "length_ang": 2.353, "bond_order": 0.95, "charge": 0.19, "angle_from_the_leaving_atom": 109}, {"atoms": "Si2–Si11", "group": "SiH₂(Si)", "length_ang": 2.353, "bond_order": 0.95, "charge": 0.19, "angle_from_the_leaving_atom": 109}], "highest_filled_eV": -9.025, "lowest_empty_eV": 0.227}, "etchant_with_its_waters": {"molecules": "HF + 3 H₂O", "highest_filled_eV": -11.694}}, "mechanism": "associative: the centre takes a new group, and the bond breaks afterwards", "lowest_path_found": [{"point": "the reactants' complex", "molecules": "GeSi₉H₁₆O + HF + 3 H₂O", "free_energy_at_25_C_kJ_per_mol": {"ωB97M-V": 19.2, "PBE0-D3(BJ)": 12.9, "r²SCAN-D4": 14.8, "LC-ωPBE-D3(BJ)": 17.0, "ωB97M-V in C-PCM": 22.2}, "energy_without_thermal_terms_by_ωB97M-V_kJ_per_mol": -34.3, "centre": "Si2", "centre's_charge": 0.57, "centre's_neighbours": [{"atoms": "Si2–Ge10", "group": "GeH₂(Si), which leaves", "length_ang": 2.403, "bond_order": 0.93, "charge": 0.04}, {"atoms": "Si2–O1", "group": "OH", "length_ang": 1.675, "bond_order": 0.75, "charge": -0.88, "hydrogen_bonds_accepted": 1, "angle_from_the_leaving_atom": 112}, {"atoms": "Si2–Si3", "group": "SiH₂(Si)", "length_ang": 2.346, "bond_order": 0.97, "charge": 0.21, "angle_from_the_leaving_atom": 108}, {"atoms": "Si2–Si11", "group": "SiH₂(Si)", "length_ang": 2.352, "bond_order": 0.95, "charge": 0.2, "angle_from_the_leaving_atom": 108}]}, {"point": "saddle 1", "what": "Between the two ends of its descents, Si2–F12 forms, H32 moves from F12 to O14 and H36 moves from O14 to O13.", "unstable_mode_per_cm": "401i", "that_mode_mostly_changes": ["O13–H36", "O14–H36"], "free_energy_at_25_C_kJ_per_mol": {"ωB97M-V": 58.5, "PBE0-D3(BJ)": 60.0, "r²SCAN-D4": 52.1, "LC-ωPBE-D3(BJ)": 64.3, "ωB97M-V in C-PCM": 70.6}, "energy_without_thermal_terms_by_ωB97M-V_kJ_per_mol": 1.8, "centre": "Si2", "centre's_charge": 0.78, "centre's_neighbours": [{"atoms": "Si2–Ge10", "group": "GeH₂(Si), which leaves", "length_ang": 2.411, "bond_order": 0.9, "charge": 0.01}, {"atoms": "Si2–O1", "group": "OH", "length_ang": 1.714, "bond_order": 0.68, "charge": -0.86, "hydrogen_bonds_accepted": 1, "angle_from_the_leaving_atom": 120}, {"atoms": "Si2–Si3", "group": "SiH₂(Si)", "length_ang": 2.451, "bond_order": 0.81, "charge": 0.07, "angle_from_the_leaving_atom": 95}, {"atoms": "Si2–Si11", "group": "SiH₂(Si)", "length_ang": 2.354, "bond_order": 0.93, "charge": 0.19, "angle_from_the_leaving_atom": 119}, {"atoms": "Si2–F12", "group": "F", "length_ang": 1.936, "bond_order": 0.29, "charge": -0.64, "hydrogen_bonds_accepted": 1, "angle_from_the_leaving_atom": 87}], "other_changing_bonds": [{"atoms": "F12–H32", "length_ang": 1.505, "bond_order": 0.16}, {"atoms": "O13–H36", "length_ang": 1.248, "bond_order": 0.38}, {"atoms": "O14–H36", "length_ang": 1.172, "bond_order": 0.45}]}, {"point": "intermediate 1", "what": "an adduct", "molecules": "GeSi₉H₁₆OF⁻ + H₃O⁺ + 2 H₂O", "free_energy_at_25_C_kJ_per_mol": {"ωB97M-V": 50.5, "PBE0-D3(BJ)": 53.3, "r²SCAN-D4": 46.5, "LC-ωPBE-D3(BJ)": 63.3, "ωB97M-V in C-PCM": 60.9}, "energy_without_thermal_terms_by_ωB97M-V_kJ_per_mol": -10.7, "centre": "Si2", "centre's_charge": 0.87, "centre's_neighbours": [{"atoms": "Si2–Ge10", "group": "GeH₂(Si), which leaves", "length_ang": 2.624, "bond_order": 0.65, "charge": -0.18}, {"atoms": "Si2–O1", "group": "OH", "length_ang": 1.726, "bond_order": 0.65, "charge": -0.83, "hydrogen_bonds_accepted": 1, "angle_from_the_leaving_atom": 90}, {"atoms": "Si2–Si3", "group": "SiH₂(Si)", "length_ang": 2.353, "bond_order": 0.93, "charge": 0.17, "angle_from_the_leaving_atom": 90}, {"atoms": "Si2–Si11", "group": "SiH₂(Si)", "length_ang": 2.352, "bond_order": 0.93, "charge": 0.18, "angle_from_the_leaving_atom": 90}, {"atoms": "Si2–F12", "group": "F", "length_ang": 1.783, "bond_order": 0.39, "charge": -0.64, "hydrogen_bonds_accepted": 1, "angle_from_the_leaving_atom": 177}]}, {"point": "held point 1", "what": "No clearly lower saddle was found for this part, in which Si2–Ge10 breaks. So B3LYP-D4 held that bond at a series of lengths, and relaxed each structure from its neighbour, starting from an arrangement that the learned potential had searched for. This is that scan's highest point.", "scan's_lengths_ang": [2.63, 2.69, 2.85, 3.01, 3.17, 3.32, 3.48, 3.64, 3.81, 3.97], "scan's_B3LYP-D4_energies_above_a_minimum_with_the_bond_whole_kJ_per_mol": [8.3, 7.8, 6.6, 7.3, 9.3, 11.8, 15.5, 19.6, 21.3, 20.4], "free_energy_at_25_C_kJ_per_mol": {"ωB97M-V": 64.0, "PBE0-D3(BJ)": 70.4, "r²SCAN-D4": 62.6, "LC-ωPBE-D3(BJ)": 88.6, "ωB97M-V in C-PCM": 74.9}, "energy_without_thermal_terms_by_ωB97M-V_kJ_per_mol": 13.6, "centre": "Si2", "centre's_charge": 1.13, "centre's_neighbours": [{"atoms": "Si2–Ge10", "group": "GeH₂(Si), which leaves", "length_ang": 3.808, "bond_order": 0.05, "charge": -0.4}, {"atoms": "Si2–O1", "group": "OH", "length_ang": 1.676, "bond_order": 0.7, "charge": -0.86, "hydrogen_bonds_accepted": 1, "angle_from_the_leaving_atom": 60}, {"atoms": "Si2–Si3", "group": "SiH₂(Si)", "length_ang": 2.369, "bond_order": 0.92, "charge": 0.14, "angle_from_the_leaving_atom": 83}, {"atoms": "Si2–Si11", "group": "SiH₂(Si)", "length_ang": 2.367, "bond_order": 0.93, "charge": 0.17, "angle_from_the_leaving_atom": 83}, {"atoms": "Si2–F12", "group": "F", "length_ang": 1.64, "bond_order": 0.61, "charge": -0.59, "hydrogen_bonds_accepted": 0, "angle_from_the_leaving_atom": 161}], "other_imaginary_modes_counted_as_real_per_cm": ["38i"]}, {"point": "intermediate 2", "what": "an intermediate with the bond broken and a new group on the centre", "molecules": "GeSi₉H₁₆OF⁻ + H₃O⁺ + 2 H₂O", "free_energy_at_25_C_kJ_per_mol": {"ωB97M-V": 53.1, "PBE0-D3(BJ)": 61.9, "r²SCAN-D4": 55.0, "LC-ωPBE-D3(BJ)": 76.1, "ωB97M-V in C-PCM": 67.8}, "energy_without_thermal_terms_by_ωB97M-V_kJ_per_mol": -0.1, "centre": "Si2", "centre's_charge": 1.11, "centre's_neighbours": [{"atoms": "Si2–Ge10", "group": "GeH₂(Si), which leaves", "length_ang": 3.902, "bond_order": 0.03, "charge": -0.32}, {"atoms": "Si2–O1", "group": "OH", "length_ang": 1.65, "bond_order": 0.79, "charge": -0.91, "hydrogen_bonds_accepted": 0, "angle_from_the_leaving_atom": 77}, {"atoms": "Si2–Si3", "group": "SiH₂(Si)", "length_ang": 2.362, "bond_order": 0.93, "charge": 0.15, "angle_from_the_leaving_atom": 75}, {"atoms": "Si2–Si11", "group": "SiH₂(Si)", "length_ang": 2.358, "bond_order": 0.93, "charge": 0.18, "angle_from_the_leaving_atom": 77}, {"atoms": "Si2–F12", "group": "F", "length_ang": 1.659, "bond_order": 0.56, "charge": -0.61, "hydrogen_bonds_accepted": 0, "angle_from_the_leaving_atom": 178}], "imaginary_modes_counted_as_real_per_cm": ["74i"]}, {"point": "saddle 2", "what": "Between the two ends of its descents, H34 moves from O13 to Ge10.", "unstable_mode_per_cm": "1080i", "that_mode_mostly_changes": ["O13–H34", "Ge10–H34"], "free_energy_at_25_C_kJ_per_mol": {"ωB97M-V": 51.3, "PBE0-D3(BJ)": 58.5, "r²SCAN-D4": 47.2, "LC-ωPBE-D3(BJ)": 69.0, "ωB97M-V in C-PCM": 59.3}, "energy_without_thermal_terms_by_ωB97M-V_kJ_per_mol": 8.4, "note": "By ωB97M-V, with the thermal terms, it lies under a neighbouring minimum, and so is no barrier from that side.", "centre": "Si2", "centre's_charge": 1.12, "centre's_neighbours": [{"atoms": "Si2–Ge10", "group": "GeH₂(Si), which leaves", "length_ang": 3.933, "bond_order": 0, "charge": -0.16}, {"atoms": "Si2–O1", "group": "OH", "length_ang": 1.647, "bond_order": 0.8, "charge": -0.91, "hydrogen_bonds_accepted": 0, "angle_from_the_leaving_atom": 78}, {"atoms": "Si2–Si3", "group": "SiH₂(Si)", "length_ang": 2.364, "bond_order": 0.92, "charge": 0.15, "angle_from_the_leaving_atom": 74}, {"atoms": "Si2–Si11", "group": "SiH₂(Si)", "length_ang": 2.362, "bond_order": 0.93, "charge": 0.17, "angle_from_the_leaving_atom": 78}, {"atoms": "Si2–F12", "group": "F", "length_ang": 1.655, "bond_order": 0.57, "charge": -0.6, "hydrogen_bonds_accepted": 0, "angle_from_the_leaving_atom": 176}], "other_changing_bonds": [{"atoms": "Ge10–H34", "length_ang": 1.877, "bond_order": 0.52}, {"atoms": "O13–H34", "length_ang": 1.235, "bond_order": 0.4}]}, {"point": "the products' complex", "molecules": "GeSi₉H₁₇OF + 3 H₂O", "free_energy_at_25_C_kJ_per_mol": {"ωB97M-V": -54.8, "PBE0-D3(BJ)": -33.4, "r²SCAN-D4": -45.2, "LC-ωPBE-D3(BJ)": -43.8, "ωB97M-V in C-PCM": -46.1}, "energy_without_thermal_terms_by_ωB97M-V_kJ_per_mol": -106.9, "centre": "Si2", "centre's_charge": 1.12, "centre's_neighbours": [{"atoms": "Si2–Ge10", "group": "GeH₃(Si), which leaves", "length_ang": 4.326, "bond_order": 0, "charge": 0.25}, {"atoms": "Si2–O1", "group": "OH", "length_ang": 1.644, "bond_order": 0.81, "charge": -0.89, "hydrogen_bonds_accepted": 1}, {"atoms": "Si2–Si3", "group": "SiH₂(Si)", "length_ang": 2.36, "bond_order": 0.94, "charge": 0.17}, {"atoms": "Si2–Si11", "group": "SiH₂(Si)", "length_ang": 2.366, "bond_order": 0.93, "charge": 0.15}, {"atoms": "Si2–F12", "group": "F", "length_ang": 1.648, "bond_order": 0.58, "charge": -0.6, "hydrogen_bonds_accepted": 0}], "imaginary_modes_counted_as_real_per_cm": ["6i"]}], "barrier": {"at_25_C_kJ_per_mol": {"ωB97M-V": 64.0, "PBE0-D3(BJ)": 70.4, "r²SCAN-D4": 62.6, "LC-ωPBE-D3(BJ)": 88.6, "ωB97M-V in C-PCM": 74.9}, "range_over_the_methods_kJ_per_mol": 26.0, "that_range_as_percent_of_ωB97M-V's_barrier": 41, "by_ωB97M-V_it_runs": "from the separate reactants to held point 1", "its_parts_by_ωB97M-V_kJ_per_mol": {"energy_in_a_vacuum": 48.2, "the_continuum": -34.6, "zero_point_energy": 1.6, "thermal_enthalpy": 1.9, "minus_T_times_entropy": 46.9}, "the_same_rise_by_the_structures'_B3LYP-D4_kJ_per_mol": 79.2}, "rates": [{"celsius": 25, "barrier_by_ωB97M-V_kJ_per_mol": 64.0, "log10_of_the_rate_per_second_with_1_mol_per_L_of_etchant": {"ωB97M-V": 1.6, "PBE0-D3(BJ)": 0.5, "r²SCAN-D4": 1.8, "LC-ωPBE-D3(BJ)": -2.7, "ωB97M-V in C-PCM": -0.3}, "log10_of_the_dilute_rate_constant_from_the_separate_reactants_by_ωB97M-V_L_per_mol_s": 1.6}, {"celsius": 80, "barrier_by_ωB97M-V_kJ_per_mol": 73.9, "log10_of_the_rate_per_second_with_1_mol_per_L_of_etchant": {"ωB97M-V": 1.9, "PBE0-D3(BJ)": 1.0, "r²SCAN-D4": 2.1, "LC-ωPBE-D3(BJ)": -1.7, "ωB97M-V in C-PCM": 0.3}}], "net_reaction": {"about": "That bond's reaction with the neutral reagent, between separate molecules in the continuum with no explicit water, each at 1 mol/L but for water, which is pure. Against eight measured equilibria, ωB97M-V's net reactions are 28 kJ/mol (109%) too favourable for the four in which HF replaces a borate's OH, and 6 (47%) off on average for the rest. Against the NBS tables (Wagman et al., J. Phys. Chem. Ref. Data 11, Suppl. 2, 1982), ωB97M-V in SMD hydrates a lone HF 14 kJ/mol (43%) too weakly, and a water 4 kJ/mol (16%) too strongly, which by itself makes the side with HF too high.", "smiles": "F + O[Si]12[SiH2][SiH]3[SiH2][SiH]([SiH2][SiH]([SiH2]3)[GeH2]1)[SiH2]2 >> O[Si]1(F)[SiH2][SiH]2[SiH2][SiH]([GeH3])[SiH2][SiH]([SiH2]2)[SiH2]1", "free_energy_at_25_C_kJ_per_mol": {"ωB97M-V": -75.9, "PBE0-D3(BJ)": -55.6, "r²SCAN-D4": -70.8, "LC-ωPBE-D3(BJ)": -64.8, "ωB97M-V in C-PCM": -73.5}, "energy_without_thermal_terms_by_ωB97M-V_kJ_per_mol": -107.8}, "starts_in_the_search": 9657, "doubts": ["Some of these results are doubtful; see the notes after them."], "series": ["M(OH)–M′ in a ten-atom cage, as on a (111) face, in which what changes is the elements", "Si(OH)–Ge at a corner of a ten-atom cage cut from silicon and capped with H, as on a (111) face, with Si elsewhere with each etchant"], "structures_ang": {"the separate cluster": ["O -2.945 -1.892 1.691", "Si -1.679 -1.040 0.986", "Si 0.013 -0.554 2.547", "Si 1.805 0.537 1.488", "Si 1.036 2.537 0.530", "Si -0.632 2.065 -1.052", "Si 0.269 0.694 -2.731", "Si 1.049 -1.311 -1.795", "Si 2.697 -0.834 -0.195", "Ge -0.775 -2.444 -0.728", "Si -2.419 0.970 0.010", "H -3.428 -1.461 2.414", "H -0.528 0.317 3.629", "H 0.493 -1.815 3.180", "H 2.862 0.840 2.497", "H 2.168 3.249 -0.127", "H 0.489 3.428 1.592", "H -1.123 3.337 -1.657", "H -0.771 0.402 -3.758", "H 1.389 1.408 -3.406", "H 1.617 -2.182 -2.864", "H 3.847 -0.141 -0.842", "H 3.204 -2.101 0.401", "H -1.867 -2.778 -1.770", "H -0.280 -3.775 -0.117", "H -3.495 0.682 -0.981", "H -2.996 1.862 1.056"], "the reactants' complex": ["O -1.165 2.301 -0.144", "Si -0.159 0.977 -0.349", "Si -0.718 -0.020 -2.397", "Si 0.672 -1.873 -2.789", "Si 2.909 -1.165 -2.834", "Si 3.488 -0.220 -0.765", "Si 3.210 -1.827 0.923", "Si 0.976 -2.538 0.984", "Si 0.404 -3.472 -1.090", "Ge -0.460 -0.659 1.386", "Si 2.101 1.630 -0.351", "F -2.892 2.360 3.630", "O -0.920 3.559 2.184", "O -3.852 1.807 -0.265", "O -4.009 0.801 2.190", "H -1.065 2.803 0.717", "H -0.562 0.964 -3.505", "H -2.145 -0.449 -2.367", "H 0.313 -2.479 -4.105", "H 3.797 -2.326 -3.123", "H 3.101 -0.163 -3.920", "H 4.911 0.227 -0.800", "H 3.597 -1.249 2.240", "H 4.106 -2.987 0.654", "H 0.796 -3.553 2.063", "H 1.271 -4.648 -1.381", "H -1.009 -3.944 -1.061", "H -0.161 -0.044 2.772", "H -1.925 -1.160 1.408", "H 2.446 2.235 0.967", "H 2.327 2.667 -1.397", "H -1.587 3.137 2.771", "H -3.369 1.681 3.009", "H -0.062 3.350 2.586", "H -3.991 1.142 -0.957", "H -2.887 2.019 -0.303", "H -3.504 -0.030 2.170", "H -3.982 1.146 1.248"], "saddle 1": ["O 0.528 1.955 -1.915", "Si -0.177 1.095 -0.612", "Si -0.249 -0.881 -2.060", "Si -1.153 -2.873 -1.187", "Si -3.357 -2.487 -0.491", "Si -3.347 -0.624 0.933", "Si -2.050 -1.095 2.831", "Si 0.117 -1.733 2.204", "Si 0.020 -3.549 0.727", "Ge 1.213 0.085 1.079", "Si -2.499 1.229 -0.243", "F -0.004 2.760 0.361", "O 3.968 2.292 -0.076", "O 2.260 3.807 0.726", "O 3.147 1.348 -2.371", "H 0.623 2.906 -1.741", "H 1.122 -1.253 -2.544", "H -1.026 -0.629 -3.319", "H -1.138 -3.983 -2.187", "H -4.241 -2.205 -1.658", "H -3.915 -3.679 0.211", "H -4.743 -0.318 1.369", "H -1.987 0.106 3.711", "H -2.698 -2.184 3.617", "H 0.892 -2.107 3.425", "H 1.408 -3.968 0.376", "H -0.647 -4.720 1.366", "H 2.483 -0.519 0.420", "H 1.729 1.071 2.160", "H -2.934 2.461 0.477", "H -3.194 1.250 -1.566", "H 1.337 3.407 0.583", "H 4.041 1.555 0.552", "H 3.682 1.884 -0.959", "H 2.300 4.631 0.212", "H 3.077 3.067 0.327", "H 2.173 1.510 -2.298", "H 3.237 0.385 -2.440"], "intermediate 1": ["O 1.279 -0.044 2.443", "Si 0.074 0.264 1.246", "Si -0.453 -1.491 -0.231", "Si -1.451 -0.754 -2.230", "Si -2.997 0.950 -1.769", "Si -1.901 2.850 -0.938", "Si -0.240 3.534 -2.447", "Si 1.319 1.797 -2.630", "Si 0.199 0.038 -3.696", "Ge 1.938 1.075 -0.413", "Si -0.932 2.388 1.157", "F -1.119 -0.313 2.441", "O 2.311 -3.906 1.493", "O -1.109 -2.730 3.600", "O 1.417 -2.426 3.408", "H 1.411 -1.464 3.055", "H 0.798 -2.224 -0.595", "H -1.363 -2.509 0.374", "H -2.173 -1.905 -2.852", "H -3.744 1.302 -3.010", "H -3.997 0.468 -0.773", "H -2.903 3.944 -0.762", "H 0.402 4.776 -1.926", "H -0.850 3.872 -3.766", "H 2.466 2.244 -3.479", "H -0.421 0.473 -4.981", "H 1.136 -1.078 -4.012", "H 2.800 2.273 0.122", "H 3.043 -0.005 -0.693", "H -1.994 2.578 2.191", "H 0.098 3.437 1.418", "H 1.779 -3.016 2.656", "H 2.043 -3.529 0.638", "H 3.282 -3.931 1.464", "H -1.290 -1.842 3.214", "H -1.454 -2.699 4.507", "H 0.422 -2.655 3.548", "H 2.174 0.258 2.226"], "held point 1": ["O 0.895 0.544 2.465", "Si -0.552 -0.140 1.965", "Si -0.175 -1.798 0.316", "Si -1.375 -1.539 -1.688", "Si -3.477 -0.599 -1.250", "Si -3.186 1.600 -0.489", "Si -1.980 2.854 -2.068", "Si 0.153 1.967 -2.471", "Si -0.206 -0.220 -3.237", "Ge 1.472 2.025 -0.427", "Si -2.178 1.548 1.634", "F -0.997 -0.962 3.311", "O 3.023 -0.954 2.643", "O 4.005 -0.641 0.298", "O 2.174 -3.358 3.005", "H 2.147 -3.867 2.178", "H 1.285 -1.857 0.040", "H -0.564 -3.099 0.934", "H -1.560 -2.910 -2.252", "H -4.292 -0.595 -2.497", "H -4.208 -1.408 -0.234", "H -4.528 2.226 -0.293", "H -1.886 4.253 -1.556", "H -2.819 2.910 -3.302", "H 0.680 2.715 -3.661", "H -0.986 -0.242 -4.510", "H 1.092 -0.899 -3.524", "H 1.931 3.540 -0.595", "H 2.787 1.400 -1.103", "H -3.250 1.284 2.639", "H -1.562 2.859 1.974", "H 3.426 -0.861 1.698", "H 2.197 -0.367 2.650", "H 2.698 -1.919 2.764", "H 3.826 -1.414 -0.262", "H 3.530 0.097 -0.139", "H 1.252 -3.334 3.311", "H 1.209 1.160 1.736"], "intermediate 2": ["O 1.510 2.934 0.304", "Si 0.875 2.145 -0.999", "Si -1.318 1.369 -0.594", "Si -1.867 -0.667 -1.636", "Si -0.514 -0.991 -3.522", "Si 1.716 -1.261 -2.847", "Si 1.854 -3.100 -1.388", "Si 0.583 -2.722 0.542", "Si -1.644 -2.460 -0.136", "Ge 1.307 -0.686 1.651", "Si 2.524 0.773 -1.979", "F 0.638 3.328 -2.137", "O -0.461 1.085 3.626", "O -2.816 0.134 3.194", "O -0.166 3.416 2.460", "H 0.925 3.137 1.071", "H -2.249 2.417 -1.109", "H -1.550 1.269 0.869", "H -3.293 -0.568 -2.071", "H -0.966 -2.202 -4.264", "H -0.641 0.173 -4.445", "H 2.535 -1.559 -4.062", "H 3.288 -3.299 -1.022", "H 1.450 -4.305 -2.176", "H 0.641 -3.959 1.384", "H -2.513 -2.158 1.043", "H -2.214 -3.682 -0.777", "H 2.869 -0.935 1.500", "H 1.151 0.118 0.277", "H 3.635 0.547 -1.018", "H 3.100 1.529 -3.134", "H 0.188 4.091 3.063", "H -2.773 -0.530 2.484", "H 0.178 0.460 3.087", "H -1.408 0.722 3.464", "H -3.171 -0.342 3.963", "H -1.010 3.777 2.140", "H -0.388 1.999 3.194"], "saddle 2": ["O 1.477 3.005 0.226", "Si 0.843 2.178 -1.048", "Si -1.330 1.364 -0.595", "Si -1.883 -0.652 -1.675", "Si -0.505 -0.995 -3.540", "Si 1.717 -1.254 -2.834", "Si 1.857 -3.061 -1.335", "Si 0.518 -2.702 0.553", "Si -1.693 -2.454 -0.182", "Ge 1.256 -0.669 1.634", "Si 2.507 0.806 -2.011", "F 0.565 3.318 -2.215", "O -0.387 1.007 3.669", "O -2.862 0.115 3.250", "O -0.092 3.415 2.440", "H 0.913 3.184 1.019", "H -2.281 2.418 -1.057", "H -1.519 1.218 0.871", "H -3.303 -0.543 -2.127", "H -0.951 -2.213 -4.274", "H -0.616 0.161 -4.475", "H 2.552 -1.582 -4.030", "H 3.283 -3.227 -0.926", "H 1.483 -4.289 -2.099", "H 0.579 -3.912 1.430", "H -2.597 -2.184 0.978", "H -2.203 -3.686 -0.851", "H 2.805 -0.939 1.751", "H 1.262 0.169 0.288", "H 3.627 0.612 -1.052", "H 3.062 1.546 -3.185", "H 0.295 4.082 3.030", "H -2.858 -0.496 2.495", "H 0.291 0.285 2.931", "H -1.330 0.691 3.529", "H -3.208 -0.409 3.990", "H -0.951 3.784 2.175", "H -0.323 1.910 3.250"], "the products' complex": ["O -1.914 -0.418 -2.407", "Si -1.799 -0.928 -0.848", "Si -2.400 0.861 0.569", "Si -1.662 0.533 2.782", "Si -1.105 -1.719 3.141", "Si 0.733 -2.317 1.809", "Si 2.566 -0.933 2.301", "Si 2.053 1.331 1.963", "Si 0.186 1.900 3.266", "Ge 1.589 1.715 -0.351", "Si 0.160 -2.200 -0.473", "F -3.001 -2.027 -0.594", "O -0.968 2.119 -3.200", "O -0.359 -1.425 -4.273", "O 1.271 0.762 -4.099", "H 0.397 0.835 -0.769", "H -3.890 0.918 0.564", "H -1.889 2.148 0.030", "H -2.775 0.913 3.700", "H -2.270 -2.586 2.808", "H -0.772 -1.927 4.578", "H 1.118 -3.725 2.115", "H 2.957 -1.142 3.724", "H 3.723 -1.327 1.448", "H 3.216 2.172 2.369", "H -0.182 3.325 3.036", "H 0.533 1.745 4.707", "H 2.784 1.327 -1.247", "H 1.206 3.182 -0.628", "H -0.142 -3.578 -0.957", "H 1.294 -1.674 -1.276", "H -1.398 1.304 -2.859", "H -1.368 -0.879 -3.116", "H -0.775 2.642 -2.406", "H 0.339 -0.720 -4.240", "H 0.094 -2.251 -4.042", "H 1.906 0.708 -3.369", "H 0.543 1.336 -3.755"]}, "notes_on_the_results": {"doubts": ["The highest point of the climb is held point 1, and no saddle, so the barrier is only a rough one."]}, "run_times": ["search by a learned potential (OrbMol-v2) plus a model of solvation (38 atoms): 785 s on 32 vCPUs (Intel Xeon).", "convergence of saddles, with the descents to their ends, by B3LYP-D4 in C-PCM water, in PySCF, 4 runs (38 atoms): 2,094 to 4,738 s each on 32 vCPUs (AMD EPYC, Intel Xeon).", "relaxation of the lowest candidates by B3LYP-D4 in C-PCM water, in PySCF, 5 runs (38 atoms): 558 to 1,936 s each on 32 vCPUs (AMD EPYC, Intel Xeon).", "vibrations by B3LYP-D4 in C-PCM water, in PySCF, 18 runs (27 to 38 atoms): 943 to 3,925 s each on 32 vCPUs (AMD EPYC, Intel Xeon).", "def2-TZVPD single points in PySCF, in four functionals in SMD water, and in ωB97M-V also in C-PCM and a vacuum, 10 runs (38 atoms): 802 to 1,445 s each on 16 vCPUs (AMD EPYC, Intel Xeon).", "search by a learned potential (OrbMol-v2) plus a model of solvation, 5 runs (11 to 38 atoms): 45 to 920 s each on 16 vCPUs (AMD EPYC, Intel Xeon).", "relaxed scan of a bond by B3LYP-D4 in C-PCM water, in PySCF (38 atoms): 4,256 s on 32 vCPUs (AMD EPYC).", "relaxation of the lowest candidates by B3LYP-D4 in C-PCM water, in PySCF, 2 runs (27 to 29 atoms): 77 to 739 s each on 16 vCPUs (AMD EPYC).", "relaxation of the lowest candidates by B3LYP-D4 in C-PCM water, in PySCF, 6 runs (2 to 11 atoms): 12 to 117 s each on 4 vCPUs (AMD EPYC, Intel Xeon).", "vibrations by B3LYP-D4 in C-PCM water, in PySCF, 3 runs (2 to 11 atoms): 7 to 113 s each on 4 vCPUs (AMD EPYC, Intel Xeon).", "def2-TZVPD single points in PySCF, in four functionals in SMD water, and in ωB97M-V also in C-PCM and a vacuum, 3 runs (2 to 11 atoms): 11 to 86 s each on 4 vCPUs (AMD EPYC, Intel Xeon).", "search by a learned potential (OrbMol-v2) plus a model of solvation (2 atoms): 11 s on 4 vCPUs (AMD EPYC).", "def2-TZVPD single points in PySCF, in four functionals in SMD water, and in ωB97M-V also in C-PCM and a vacuum, 2 runs (27 to 29 atoms): 724 to 1,117 s each on 8 vCPUs (AMD EPYC, Intel Xeon)."]}